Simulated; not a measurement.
{"molecule": "TaCl4(StBu)", "what": "How (tert-butanethiolato)tetrachlorotantalum ionises, takes up an electron and breaks into ions, in the gas", "formula": "C4H9Cl4STa", "ligands": {"StBu": "tert-butanethiolato"}, "about": "Each species is calculated as one molecule in vacuum, in its lowest form found. Molecules are chosen to fill series, and some have never been made.", "series": ["The ions of TaCl4X, in the gas", "Ions by the loss of Cl from TaCl4X, in the gas", "Ions by the loss of X from TaCl4X, in the gas"], "method": {"program": "PySCF 2.15.1, with density fitting. Our own code converges most of its orbitals, by direct minimisation, moves the atoms, and does some of its sums in a faster order.", "structures": "Relaxed in ωB97X-D3(BJ) and def2-TZVP (def2-SVP on C and H past 12 atoms), with core potentials beyond Kr, and with diffuse s and p functions for an anion. Differences of its forces gave the harmonic vibrations. Hirshfeld's charges and spins rest on spherical, spin-restricted Hartree–Fock atoms in their ground configurations, with fractional fillings.", "search": "A neutral's shapes, conformers and spins were searched with the learned potential OrbMol-v2, and then with DFT. Each ion was relaxed in its likely spins, first in def2-SVP, from the neutral's structure, from forms that the potential proposed and, with up to 8 atoms, from stretched and bent ones. It's the lowest form that any start reached, even if its bonds changed. Other isomers weren't searched for, and may lie lower.", "energies": "Differences of single points on those structures, with all electrons and scalar relativity (X2C), in x2c-TZVPPall with diffuse s, p and d functions (on H, x2c-TZVPall with a diffuse s). Each electronic state is the lowest found in ωB97X-D3(BJ), and the other methods start from it. Open shells are unrestricted, and so is a singlet where that was found to lower it. The main method is ωB97M-V, whose VV10 term is added after convergence, and B2GP-PLYP is a double hybrid. Each species has the spin that is lowest in ωB97M-V, unless all three other functionals put another lower. PBE0, and r²SCAN more so, tend to spread a hole or an extra electron too widely, which makes such ions too stable. An anion counts only if it holds its electron, in ωB97M-V and at its own structure, since the energy of one that doesn't depends on the basis.", "shared_terms": "Every method's value includes the same spin–orbit shift, from two-component X2C with Boettger's screening, in a split-valence basis, with 30% exact and 70% non-collinear Slater exchange, whose spin part is scaled where a transition metal's spin would otherwise change. In tests that scaling itself lowered a state by up to 0.14 eV (2% of an ionisation energy), and which states had it isn't recorded. The shift can also miss much of a degenerate level's lowering, which matters most in small radicals of heavy metals. Adiabatic values and thresholds are for 0 K, with the same unscaled zero-point energies. Vertical ones have none. An affinity is positive where the anion lies below the neutral.", "neutrals_whose_search_was_refined_in_PBE0-D3(BJ)_in_dft": ["TaCl4(StBu)", "TaCl4", "StBu"]}, "checks_against_measurements": ["On 24 measured vertical ionisation energies of transition metals' compounds (d⁰ and d¹⁰ halides and oxides, metallocenes and two carbonyls), ωB97M-V is off by a mean of 0.22 eV (2.3%), which passes the limit of 5% that was set beforehand, as do its trends. It had no case like this one, so this counts as unchecked.", "On 23 measured adiabatic ionisation energies of transition metals' compounds (small oxides, carbonyls, Cp compounds and three monofluorides), ωB97M-V is off by a mean of 0.22 eV (2.9%), which passes the limit of 5% that was set beforehand, as do its trends. It had no case like this one, so this counts as unchecked.", "On 36 measured adiabatic electron affinities of transition metals' compounds (mostly oxides and carbonyls, with only two halides), ωB97M-V is off by a mean of 0.20 eV (9.8%), which passes the limit of 12% that was set beforehand, as do its trends. It had no case like this one, so this counts as unchecked.", "On 14 measured vertical detachment energies (two thirds of them of metal halides' closed-shell anions), ωB97M-V is off by a mean of 0.13 eV (2.7%), but that is too few to judge. It gave no value for 1 more. Its mean signed error is -2.0%, and its largest is 0.22 eV. Its differences between related molecules are 17% off, and 5 of the 5 that are clearly not zero have the right sign. The other methods' mean errors are PBE0-D3(BJ) 11.1% on 14, r²SCAN-D4 15.0% on 14, B2GP-PLYP-D3(BJ) 5.4% on 14, CCSD(T) 1.2% on 14.", "On 16 measured thresholds of dissociative ionisation (of halomethanes, three hydrides and three carbonyls), ωB97M-V is off by a mean of 0.25 eV (2.1%), which passes the limit of 3% that was set beforehand, as do its trends. It had no case like this one, so this counts as unchecked.", "Vertical affinities and the other thresholds have no check of their own."], "check_of_the_search": "120 of these molecules, of up to 25 atoms, were drawn at random and calculated again from other starts, with twice the search. Of 63 main-group ones, 59 kept their ionisation energies and adiabatic affinity within 0.05 eV (about 0.5% of an ionisation energy), and in 1 a value changed by over 0.2 eV or only one search found the ion. Of 57 with a transition metal, 54 kept their ionisation energies and adiabatic affinity within 0.05 eV (about 0.5% of an ionisation energy), and in none a value changed by over 0.2 eV or only one search found the ion.", "check_in_a_second_code": "Psi4 1.11 repeated ωB97M-V's single points for 56 small molecules drawn at random, from its own first guess and with no search for the electronic state. Of 99 adiabatic ionisation energies and affinities, 88 agree within 0.02 eV (about 0.2% of an ionisation energy, or 1% of an affinity), and 9 differ by over 0.1 eV. In 8 of those Psi4's total energies are the higher, as they would be if it stopped in a higher state. The median difference is 0.3 meV. ", "doubts": ["Some of these results are doubtful; see the notes after them."], "ionisation": {"vertical_ionisation_energy": {"eV": {"ωB97M-V": 9.67, "PBE0-D3(BJ)": 9.48, "r²SCAN-D4": 9.37, "B2GP-PLYP-D3(BJ)": 9.64}, "agreement": "They agree on its sign, and span 0.30 eV (3% of ωB97M-V's).", "of_which_eV": {"spin–orbit": 0.0}}, "adiabatic_ionisation_energy": {"eV": {"ωB97M-V": 8.5, "PBE0-D3(BJ)": 8.37, "r²SCAN-D4": 8.34, "B2GP-PLYP-D3(BJ)": 8.5}, "agreement": "They agree on its sign, and span 0.16 eV (2% of ωB97M-V's).", "of_which_eV": {"zero-point": -0.01, "spin–orbit": -0.02}}, "the_ion's_relaxation_from_the_neutral's_structure_in_ωB97M-V_eV": -1.14, "the_orbital_that_is_emptied_in_ωB97M-V": {"percent_on": {"S 3p": 74, "Cl 3p": 12, "Ta 5d": 8}, "rms_radius_Å": 1.9, "without_that_electron_it_is_a": "doublet"}}, "attachment": {"vertical_electron_affinity": {"eV": {"ωB97M-V": 2.41, "PBE0-D3(BJ)": 2.24, "r²SCAN-D4": 2.1, "B2GP-PLYP-D3(BJ)": 2.13}, "agreement": "They agree on its sign, and span 0.31 eV (13% of ωB97M-V's).", "of_which_eV": {"spin–orbit": 0.04}}, "adiabatic_electron_affinity": {"eV": {"ωB97M-V": 2.68, "PBE0-D3(BJ)": 2.46, "r²SCAN-D4": 2.35, "B2GP-PLYP-D3(BJ)": 2.39}, "agreement": "They agree on its sign, and span 0.33 eV (12% of ωB97M-V's).", "of_which_eV": {"zero-point": 0.03, "spin–orbit": 0.03}}, "anion's_vertical_detachment_energy": {"eV": {"ωB97M-V": 2.91, "PBE0-D3(BJ)": 2.7, "r²SCAN-D4": 2.56, "B2GP-PLYP-D3(BJ)": 2.59}, "agreement": "They agree on its sign, and span 0.35 eV (12% of ωB97M-V's).", "of_which_eV": {"spin–orbit": 0.04}}, "the_ion's_relaxation_from_the_neutral's_structure_in_ωB97M-V_eV": -0.25, "the_extra_electron's_orbital_in_the_relaxed_anion_in_ωB97M-V": {"percent_on": {"Ta 5d": 68, "Cl 3p": 18, "beyond the free atoms' filled and partly filled shells": 8}, "rms_radius_Å": 1.8, "without_that_electron_it_is_a": "singlet"}}, "breaking": {"a_threshold_is": "The least energy that an electron has to bring, for two parts at rest in their lowest forms. An ion can appear later than that, since no barrier or rate of breaking is calculated, and attachment happens only at the molecule's resonances, which aren't calculated either. A negative threshold means that the step gives out energy. To break a bond into neutrals or an ion pair, an electron usually has to excite the molecule first, which can take several eV more than the energy given. Only the breaks that are listed were calculated, and another, such as one within a ligand or the loss of H2 or HX, may need less.", "breaks": [{"parts": [{"species": "TaCl3(StBu)", "name": "(tert-butanethiolato)trichlorotantalum", "spins": {"TaCl3(StBu)": "doublet", "TaCl3(StBu)⁺": "singlet", "TaCl3(StBu)⁻": "triplet"}, "in_ωB97M-V_eV": {"adiabatic ionisation energy": 6.8, "adiabatic electron affinity": 1.63}}, {"species": "Cl", "name": "chlorine atom", "spins": {"Cl": "doublet", "Cl⁺": "triplet", "Cl⁻": "singlet"}, "in_ωB97M-V_eV": {"adiabatic ionisation energy": 12.99, "adiabatic electron affinity": 3.59}}], "thresholds": [{"bond dissociation energy at 0 K": "TaCl4(StBu) → TaCl3(StBu) + Cl", "eV": {"ωB97M-V": 3.37, "PBE0-D3(BJ)": 3.47, "r²SCAN-D4": 3.6, "B2GP-PLYP-D3(BJ)": 3.6}, "agreement": "They agree on its sign, and span 0.23 eV (7% of ωB97M-V's).", "of_which_eV": {"zero-point": -0.05, "spin–orbit": -0.07}}, {"dissociative ionisation": "e⁻ + TaCl4(StBu) → TaCl3(StBu)⁺ + Cl + 2 e⁻", "eV": {"ωB97M-V": 10.17, "PBE0-D3(BJ)": 10.13, "r²SCAN-D4": 10.13, "B2GP-PLYP-D3(BJ)": 10.12}, "agreement": "They agree on its sign, and span 0.05 eV (0% of ωB97M-V's).", "of_which_eV": {"zero-point": -0.04, "spin–orbit": -0.06}, "dissociation_energy_of_TaCl4(StBu)⁺_into_these_in_ωB97M-V_eV": 1.67}, {"dissociative ionisation": "e⁻ + TaCl4(StBu) → TaCl3(StBu) + Cl⁺ + 2 e⁻", "eV": {"ωB97M-V": 16.36, "PBE0-D3(BJ)": 16.45, "r²SCAN-D4": 16.63, "B2GP-PLYP-D3(BJ)": 16.48}, "agreement": "They agree on its sign, and span 0.27 eV (2% of ωB97M-V's).", "of_which_eV": {"zero-point": -0.05, "spin–orbit": -0.05}, "dissociation_energy_of_TaCl4(StBu)⁺_into_these_in_ωB97M-V_eV": 7.86}, {"dissociative attachment": "e⁻ + TaCl4(StBu) → TaCl3(StBu)⁻ + Cl", "eV": {"ωB97M-V": 1.74, "PBE0-D3(BJ)": 1.99, "r²SCAN-D4": 2.17, "B2GP-PLYP-D3(BJ)": 2.19}, "agreement": "They agree on its sign, and span 0.45 eV (26% of ωB97M-V's).", "of_which_eV": {"zero-point": -0.09, "spin–orbit": -0.11}, "dissociation_energy_of_TaCl4(StBu)⁻_into_these_in_ωB97M-V_eV": 4.42}, {"dissociative attachment": "e⁻ + TaCl4(StBu) → TaCl3(StBu) + Cl⁻", "eV": {"ωB97M-V": -0.21, "PBE0-D3(BJ)": -0.05, "r²SCAN-D4": 0.03, "B2GP-PLYP-D3(BJ)": 0.09}, "agreement": "They disagree on its sign, and span 0.30 eV (143% of ωB97M-V's).", "of_which_eV": {"zero-point": -0.05, "spin–orbit": -0.03}, "dissociation_energy_of_TaCl4(StBu)⁻_into_these_in_ωB97M-V_eV": 2.47}, {"ion pair": "e⁻ + TaCl4(StBu) → TaCl3(StBu)⁺ + Cl⁻ + e⁻", "eV": {"ωB97M-V": 6.59, "PBE0-D3(BJ)": 6.61, "r²SCAN-D4": 6.56, "B2GP-PLYP-D3(BJ)": 6.61}, "agreement": "They agree on its sign, and span 0.05 eV (1% of ωB97M-V's).", "of_which_eV": {"zero-point": -0.04, "spin–orbit": -0.02}}]}, {"parts": [{"species": "TaCl4", "name": "tantalum tetrachloride", "spins": {"TaCl4": "doublet", "TaCl4⁺": "singlet", "TaCl4⁻": "triplet"}, "in_ωB97M-V_eV": {"adiabatic ionisation energy": 7.26, "adiabatic electron affinity": 1.92}}, {"species": "StBu", "name": "tert-butanethiyl radical", "spins": {"StBu": "doublet", "StBu⁺": "singlet", "StBu⁻": "singlet"}, "in_ωB97M-V_eV": {"adiabatic ionisation energy, to StBu⁺ (rearranged)": 6.3, "adiabatic electron affinity": 2.04}, "notes": ["StBu⁺ has 1 stretched or broken C–C bond (2.75 Å) and 1 new C–S contact at a bonding distance (1.79 Å).", "In the search's def2-SVP, the lowest form with the neutral's bonds is a triplet 2.2 eV higher, which may not be a minimum."]}], "thresholds": [{"bond dissociation energy at 0 K": "TaCl4(StBu) → TaCl4 + StBu", "eV": {"ωB97M-V": 2.59, "PBE0-D3(BJ)": 2.75, "r²SCAN-D4": 2.79, "B2GP-PLYP-D3(BJ)": 2.97}, "agreement": "They agree on its sign, and span 0.38 eV (15% of ωB97M-V's).", "of_which_eV": {"zero-point": -0.08, "spin–orbit": -0.04}}, {"dissociative ionisation": "e⁻ + TaCl4(StBu) → TaCl4⁺ + StBu + 2 e⁻", "eV": {"ωB97M-V": 9.84, "PBE0-D3(BJ)": 9.88, "r²SCAN-D4": 9.81, "B2GP-PLYP-D3(BJ)": 9.99}, "agreement": "They agree on its sign, and span 0.18 eV (2% of ωB97M-V's).", "of_which_eV": {"zero-point": -0.06, "spin–orbit": -0.02}, "dissociation_energy_of_TaCl4(StBu)⁺_into_these_in_ωB97M-V_eV": 1.34}, {"dissociative ionisation": "e⁻ + TaCl4(StBu) → TaCl4 + StBu⁺ (rearranged) + 2 e⁻", "eV": {"ωB97M-V": 8.89, "PBE0-D3(BJ)": 9.04, "r²SCAN-D4": 9.03, "B2GP-PLYP-D3(BJ)": 9.32}, "agreement": "They agree on its sign, and span 0.43 eV (5% of ωB97M-V's).", "of_which_eV": {"zero-point": -0.11, "spin–orbit": -0.03}, "dissociation_energy_of_TaCl4(StBu)⁺_into_these_in_ωB97M-V_eV": 0.39}, {"dissociative attachment": "e⁻ + TaCl4(StBu) → TaCl4⁻ + StBu", "eV": {"ωB97M-V": 0.66, "PBE0-D3(BJ)": 0.96, "r²SCAN-D4": 1.09, "B2GP-PLYP-D3(BJ)": 1.22}, "agreement": "They agree on its sign, and span 0.56 eV (85% of ωB97M-V's).", "of_which_eV": {"zero-point": -0.11, "spin–orbit": -0.06}, "dissociation_energy_of_TaCl4(StBu)⁻_into_these_in_ωB97M-V_eV": 3.35}, {"dissociative attachment": "e⁻ + TaCl4(StBu) → TaCl4 + StBu⁻", "eV": {"ωB97M-V": 0.54, "PBE0-D3(BJ)": 0.82, "r²SCAN-D4": 0.84, "B2GP-PLYP-D3(BJ)": 1.0}, "agreement": "They agree on its sign, and span 0.46 eV (85% of ωB97M-V's).", "of_which_eV": {"zero-point": -0.1, "spin–orbit": -0.03}, "dissociation_energy_of_TaCl4(StBu)⁻_into_these_in_ωB97M-V_eV": 3.22}, {"ion pair": "e⁻ + TaCl4(StBu) → TaCl4⁻ + StBu⁺ (rearranged) + e⁻", "eV": {"ωB97M-V": 6.97, "PBE0-D3(BJ)": 7.25, "r²SCAN-D4": 7.33, "B2GP-PLYP-D3(BJ)": 7.58}, "agreement": "They agree on its sign, and span 0.61 eV (9% of ωB97M-V's).", "of_which_eV": {"zero-point": -0.15, "spin–orbit": -0.05}}]}], "notes": ["In ωB97M-V the lowest dissociative ionisation here is e⁻ + TaCl4(StBu) → TaCl4 + StBu⁺ (rearranged) + 2 e⁻, at 8.89 eV. It's the lowest in the other methods too.", "Of the thresholds given, the lowest whose ion keeps its own bonds is e⁻ + TaCl4(StBu) → TaCl4⁺ + StBu + 2 e⁻, at 9.84 eV.", "In ωB97M-V the lowest dissociative attachment here is e⁻ + TaCl4(StBu) → TaCl3(StBu) + Cl⁻, at -0.21 eV. It's the lowest in the other methods too."]}, "structures": [{"species": "TaCl4(StBu)", "spin": "singlet", "in_ωB97X-D3(BJ)": {"parts": [{"part": "Ta", "count": 1, "Hirshfeld_charge_e": 0.55}, {"part": "Cl", "count": 2, "distances_Å": {"Ta–Cl": 2.29}, "Hirshfeld_charge_e": -0.14}, {"part": "Cl", "count": 2, "distances_Å": {"Ta–Cl": 2.312}, "Hirshfeld_charge_e": -0.15}, {"part": "StBu", "count": 1, "distances_Å": {"Ta–S": 2.313}, "Hirshfeld_charge_e": 0.0}], "angles_degrees": {"Cl–Ta–Cl": [89, 90, 126, 179], "Cl–Ta–S": [85, 96, 116, 117]}, "zero_point_energy_eV": 3.545, "atoms_Å": "Ta 0.000 0.000 0.000; Cl -1.691 -1.421 0.602; Cl 1.309 1.222 1.423; Cl 1.501 -1.756 0.097; Cl -1.528 1.738 -0.063; C -1.656 1.249 -3.503; C -0.144 1.410 -3.355; C 0.545 1.112 -4.695; C 0.259 2.800 -2.864; S 0.553 0.094 -2.244; H -2.021 1.973 -4.250; H -2.185 1.436 -2.561; H -1.909 0.237 -3.853; H 1.639 1.192 -4.608; H 0.202 1.843 -5.444; H 0.297 0.103 -5.056; H 1.351 2.875 -2.756; H -0.206 3.049 -1.902; H -0.066 3.549 -3.605"}}, {"species": "TaCl4(StBu)⁺", "spin": "doublet", "⟨S²⟩_in_ωB97M-V": 0.75, "starts_relaxed": {"by the learned potential": 27, "by DFT": 3}, "in_ωB97X-D3(BJ)": {"parts": [{"part": "Ta", "count": 1, "Hirshfeld_charge_e": 0.61, "Hirshfeld_spin": 0.0}, {"part": "Cl", "count": 1, "distances_Å": {"Ta–Cl": 2.208}, "Hirshfeld_charge_e": 0.03, "Hirshfeld_spin": 0.0}, {"part": "Cl", "count": 1, "distances_Å": {"Ta–Cl": 2.23}, "Hirshfeld_charge_e": -0.01, "Hirshfeld_spin": 0.0}, {"part": "Cl", "count": 2, "distances_Å": {"Ta–Cl": 2.291}, "Hirshfeld_charge_e": -0.06, "Hirshfeld_spin": 0.06}, {"part": "StBu", "count": 1, "distances_Å": {"Ta–S": 2.509}, "Hirshfeld_charge_e": 0.48, "Hirshfeld_spin": 0.88}], "angles_degrees": {"Cl–Ta–Cl": [96, 97, 99, 110, 152], "Cl–Ta–S": [77, 113, 137]}, "zero_point_energy_eV": 3.53, "atoms_Å": "Ta 0.000 0.000 0.000; Cl 0.044 -1.916 1.096; Cl 0.328 1.693 1.414; Cl 2.118 -0.033 -0.872; Cl -2.268 0.259 -0.190; C -1.778 1.567 -3.837; C -0.397 1.417 -3.184; C 0.724 1.388 -4.233; C -0.153 2.492 -2.126; S -0.403 -0.279 -2.461; H -1.804 2.541 -4.352; H -2.586 1.553 -3.091; H -1.964 0.780 -4.583; H 1.712 1.245 -3.770; H 0.725 2.360 -4.752; H 0.561 0.600 -4.982; H 0.833 2.388 -1.649; H -0.951 2.515 -1.367; H -0.161 3.477 -2.616"}}, {"species": "TaCl4(StBu)⁻", "spin": "doublet", "⟨S²⟩_in_ωB97M-V": 0.75, "starts_relaxed": {"by the learned potential": 27, "by DFT": 2}, "in_ωB97X-D3(BJ)": {"parts": [{"part": "Ta", "count": 1, "Hirshfeld_charge_e": 0.4, "Hirshfeld_spin": 0.74}, {"part": "Cl", "count": 2, "distances_Å": {"Ta–Cl": 2.343}, "Hirshfeld_charge_e": -0.25, "Hirshfeld_spin": 0.01}, {"part": "Cl", "count": 1, "distances_Å": {"Ta–Cl": 2.406}, "Hirshfeld_charge_e": -0.33, "Hirshfeld_spin": 0.07}, {"part": "Cl", "count": 1, "distances_Å": {"Ta–Cl": 2.424}, "Hirshfeld_charge_e": -0.29, "Hirshfeld_spin": 0.07}, {"part": "StBu", "count": 1, "distances_Å": {"Ta–S": 2.322}, "Hirshfeld_charge_e": -0.28, "Hirshfeld_spin": 0.1}], "angles_degrees": {"Cl–Ta–Cl": [88, 89, 135, 172], "Cl–Ta–S": [86, 102, 112, 113]}, "zero_point_energy_eV": 3.515, "atoms_Å": "Ta 0.000 0.000 0.000; Cl -1.841 -1.406 0.356; Cl 1.442 1.217 1.391; Cl 1.459 -1.902 0.207; Cl -1.530 1.878 0.107; C -1.604 1.185 -3.382; C -0.084 1.348 -3.312; C 0.525 1.097 -4.699; C 0.310 2.744 -2.823; S 0.656 0.050 -2.227; H -2.029 1.916 -4.094; H -2.065 1.349 -2.399; H -1.868 0.172 -3.725; H 1.623 1.186 -4.670; H 0.134 1.835 -5.422; H 0.275 0.088 -5.062; H 1.406 2.840 -2.772; H -0.102 2.943 -1.825; H -0.075 3.510 -3.520"}}], "notes_on_the_results": {"doubts": ["The singlet of TaCl4⁻ lies too close to its triplet to be sure of its spin."]}, "run_times": ["ωB97X-D3(BJ) relaxations of a neutral species, with its vibrations, and its single points in four functionals and with spin–orbit coupling, and its ions at that structure, its Hartree–Fock orbitals and its dipole in small fields, in PySCF, 2 runs (18 to 19 atoms): 1,893 to 2,209 s each on 16 vCPUs (AMD EPYC).", "search over the ions' shapes, conformers and spins, with the learned potential OrbMol-v2, 4 runs (5 to 19 atoms): 27 to 112 s each on 4 vCPUs (AMD EPYC).", "ωB97X-D3(BJ) relaxations of a cation, with its vibrations, and its single points in four functionals and with spin–orbit coupling, in PySCF, 2 runs (18 to 19 atoms): 1,163 to 1,367 s each on 16 vCPUs (AMD EPYC).", "ωB97X-D3(BJ) relaxations of an anion, with its vibrations, and its single points in four functionals and with spin–orbit coupling, in PySCF, 2 runs (18 to 19 atoms): 2,004 to 3,314 s each on 16 vCPUs (AMD EPYC, Intel Xeon).", "search over shapes, conformers and spins, with the learned potential OrbMol-v2 (18 atoms): 48 s on 4 vCPUs (AMD EPYC).", "ωB97X-D3(BJ) relaxations of a neutral species, with its vibrations, and its single points in four functionals and with spin–orbit coupling, and its ions at that structure, its Hartree–Fock orbitals and its dipole in small fields, in PySCF, 2 runs (1 to 14 atoms): 20 to 1,002 s each on 4 vCPUs (AMD EPYC).", "ωB97X-D3(BJ) relaxations of a cation, with its vibrations, and its single points in four functionals and with spin–orbit coupling, in PySCF, 2 runs (1 to 14 atoms): 14 to 410 s each on 4 vCPUs (AMD EPYC).", "ωB97X-D3(BJ) relaxations of an anion, with its vibrations, and its single points in four functionals and with spin–orbit coupling, in PySCF, 2 runs (1 to 14 atoms): 13 to 527 s each on 4 vCPUs (AMD EPYC).", "ωB97X-D3(BJ) relaxations of a neutral species, with its vibrations, and its single points in four functionals and with spin–orbit coupling, and its ions at that structure, its Hartree–Fock orbitals and its dipole in small fields, in PySCF (5 atoms): 790 s on 8 vCPUs (AMD EPYC).", "ωB97X-D3(BJ) relaxations of a cation, with its vibrations, and its single points in four functionals and with spin–orbit coupling, in PySCF (5 atoms): 286 s on 8 vCPUs (AMD EPYC).", "ωB97X-D3(BJ) relaxations of an anion, with its vibrations, and its single points in four functionals and with spin–orbit coupling, in PySCF (5 atoms): 1,325 s on 8 vCPUs (AMD EPYC)."]}